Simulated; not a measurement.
{"formula": "NiH", "space_group": "Fm-3m", "property": "optical response and colour of a metal", "method": {"name": "r²SCAN", "program": "dft", "known_error": "In our tests on 21 metals, its reflectance near 633 nm missed the measured one by 4 percentage points in the median, but by 19 to 28 in copper, TiN and AuAl₂, and in an earlier test by 38 in VN."}, "notes": ["The spectrum is that of independent particles, without local fields or spin–orbit coupling. The free electrons' damping isn't calculated, but taken as 0.1 eV. The transitions between bands are smeared by 0.1 eV, and their lifetimes, which would smooth peaks and dips, are left out.", "A reflectance is a flat surface's at normal incidence, and the colour is that of its mirror reflection in daylight. They and ε are means over polarisations. The film is free-standing and has that mean ε, and the sunlight is AM1.5G. The sphere is far smaller than the wavelength, and a value for a range is a mean over photon energy.", "The lowest plasmon is taken as the first energy at which ε₁ rises through zero with an ε₂ under 2, or under 5 if that zero is sharp. The strongest peak of energy loss can lie far higher. Over 8 eV ε₁ often grazes zero, so the plasmon can be many eV wide, and another zero could have counted. Its energy hasn't been tested against measurement."], "caution": "The crystal's structure or ground state is in some doubt; see the notes after the results.", "structure": {"cell": {"a": 3.68}, "sites": [["Ni", "4a", 0, 0, 0], ["H", "4b", 0.5, 0.5, 0.5]], "relaxed_in": "r²SCAN", "starting_structure": "a calculated one from the Materials Project"}, "values": {"unscreened_plasma_energy_of_free_electrons_eV": 5.83, "lowest_plasmon_eV": 20.34, "interband_onset_eV": null, "reflectance_percent": {"450 nm": 47, "550 nm": 51, "633 nm": 55, "650 nm": 56}, "permittivity_at_633_nm": {"ε1": -4.8, "ε2": 10}, "interband_ε2": {"0.5 eV": 24, "0.75 eV": 36, "1 eV": 26, "1.25 eV": 18, "1.5 eV": 13, "2 eV": 10, "3 eV": 6.6, "5 eV": 5.0}, "plasmonic_quality_−ε1/ε2_at_633_nm": 0.46, "colour_CIELAB": {"L*": 77, "a*": 2, "b*": 4, "C*": 5}, "sunlight_absorbed_by_an_opaque_piece_percent": 37, "daylight_through_a_10_nm_film_percent": 40, "absorption_of_a_small_sphere_in_water_um2_per_um3": {"400 to 700 nm": 30, "700 to 1350 nm": 6.4}, "mean_interband_ε2_from_800_to_2500_nm": 25}, "ground_state": {"method": "r²SCAN", "program": "dft", "energy_above_hull_meV_per_atom": 6, "magnetic_order": "none"}, "notes_on_the_results": {"notes": ["The DFT code found the electrons' ground state again for the spectrum, with its own PAW datasets, at the structure that an earlier build had relaxed. The spectrum's ε₁ includes, at each photon energy, the part from the empty bands above those that are summed, and from the atoms' cores where their datasets allow that.", "The mean ε₁ first rises through zero at 3.62 eV, but with an ε₂ of 3.8 that is too damped to count as a plasmon. With such a loss a zero counts only if its width is under a fifth of its energy, and this one's width is 1.45 eV. The lowest zero that is sharp, or has little loss, is the plasmon at 20.34 eV.", "Up to 8 eV, the mean ε₂ of the transitions between bands has local peaks of 37 at 0.7 eV and 5.6 at 4.6 eV. It is already over 1 at 0.3 eV, the lowest energy that is looked at, so no onset is given. A clear window, in which it stays under 1 just above the plasmon, is looked for only where the plasmon lies under 5 eV.", "Between 0.5 and 5 eV, a small sphere of it in water absorbs with its most prominent peak at 3.40 eV, where its cross-section for each volume is 62 μm² per μm³ and ε is −1.1 + 4.6i. The sphere's plasmon needs ε₁ near −3.5 and a small ε₂.", "ε₁ only grazes zero at the plasmon of 20.34 eV, so a small change in ε₁ would remove that crossing. At energies just above the plasmon it stays under 0.01, and it turns negative again at 20.48 eV. Its widest positive stretch after that is from 21.86 eV to the spectrum's end, at 24.00 eV.", "The remaining notes are on the crystal's structure and ground state.", "Learned potentials relaxed some other structures of this formula and put them higher, and DFT didn't calculate them, so one may still be lower."]}, "run_times": {"this_property": ["r²SCAN single point with independent-particle optics (2 atoms, 17×17×17 k-mesh, 11 empty bands, k·p interpolation between the k-points): 18 s on 16 vCPUs (Intel Xeon)."]}}